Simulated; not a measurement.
{"material": "amorphous TeO₂", "defect": "Hf in place of Te", "method": "These results are calculated by density functional theory, in the hybrid HSE06 unless a key names another functional. The film is modelled by 6 periodic cells, with no surface, which were chosen from 8 for a low energy and a wide gap. First the learned potential PET-MAD-S 1.6 quenched them from the melt at about 50 K/ps, with springs to keep hot anions from pairing. r²SCAN then aged each by keeping whichever of over 100 local disturbances lowered it, and r²SCAN+rVV10 relaxed it to zero stress. Plain r²SCAN then relaxed its atoms once more. Each site is a random Te atom of a cell. The film only relaxes about the defect, and isn't melted or annealed with it, so an impurity that was there during growth may be bonded otherwise. Our plane-wave PAW DFT code relaxed each charge at fixed volume and spin, first in r²SCAN (500 eV) from distorted starts and from the neighbouring charges' structures, and then in HSE06 (450 eV) from the best of those, at Γ. Spin–orbit coupling and zero-point motion are left out. Charged cells have Kumagai and Oba's correction, and vertical levels that of Gake et al., both in our own code, with the film's dielectric constants from perturbation theory in r²SCAN, at Γ in one to three of its cells.", "known_error": "In our tests, mostly on vacancies, H and main-group guests in oxides and nitrides, a site's thermodynamic level in HSE06 moved by 0.05 eV in VASP at the same structures (root mean square), by 0.2 in a cell four times as large, and by 0.2 with 60% more starts, which moved a mean of six sites by 0.1. Most hardly moved, and a few by 1 eV or more. Those starts moved HSE06's vertical levels by 0.4 eV, and formation energies in both HSE06 and r²SCAN by 0.2, apart from two sites in Si₃N₄. Where we compared them, HSE06's gaps of such cells lay from about 1.5 eV under measured ones (SiO₂ and AlN) to about 1 over (Nb₂O₅), so whether a level near an edge is in a real film's gap isn't settled.", "check_against_measurements": "In HSE06, eleven vertical levels in amorphous oxides were 0.9 eV from measured absorption, photoemission and detrapping energies (root mean square), which misses our bar of 0.6, though an absorption also has the attraction that these leave out. The error in a change was 1.2 eV, against 2.1 for predicting none. HSE06's thermodynamic levels in two silicate glasses failed against redox potentials in melts: under 80% of pairs were in order, and changes were worse than predicting none. A melt compensates each charge and these cells don't, and the errors follow the defect's charge, by about 1 eV for each unit.", "definitions": "A level is the Fermi level at which two relaxed charges are equal in energy, whatever barrier lies between them. A vertical level keeps the atoms of its first charge, and has no attraction between electron and hole. Each method's edges are its own highest filled and lowest empty levels of the same cell with nothing added. They can be tail states, and they and the film's own traps can lie on the miscoordinated atoms that a fast quench leaves. U is the level at which a charge gains an electron less that at which it loses one. It is given only at sites where every carrier is on or beside the defect, and the spin on the Hf changes in both steps with no bond between anions made or broken, so its mean needn't be the difference of the mean levels. A carrier counts as spread if under about half of it lies in a sphere of 15 atoms' volume. So small a cell can't hold a shallow, hydrogen-like state. A state with no unpaired electron is spin-restricted. Each method has its own state of each charge, which is the lowest that it found, except that one with a spread carrier has to be 0.7 eV lower to count, and one with a carrier trapped elsewhere 0.5 eV. Charges that weren't tried can be lower, as the film itself can trap further carriers. A bond is any contact within 0.45 Å of the covalent radii's sum that no third atom bridges at over 80°. Formation energies have the Fermi level at the method's own valence edge, and exchange atoms with hcp Hf and trigonal Te. They leave out what the glass itself gained, where undoing the defect shows a gain. If the Hf held all the change, its formal valence would be the charge plus 4. An atom's spin or share is that in its Voronoi cell.", "charges_tried": ["+1", "0", "−1"], "site": "2 of 6", "place_angstrom": [4.78, 7.26, 2.29], "bonds_of_the_Te_that_was_there_in_r2scan": "O at 1.86, O at 1.94, O at 1.99, O at 2.18 Å", "the_host_cells_atoms_by_number_of_bonds_in_r2scan": {"O": {"1": 3, "2": 61, "3": 4}, "Te": {"3": 4, "4": 23, "5": 7}}, "structure_before_relaxing_made_from_the_r2scan_host": {"lattice_angstrom": [[11.875, -0.274, -0.096], [-0.276, 11.321, -0.369], [-0.094, -0.368, 12.148]], "positions_angstrom": {"O1": [9.17, 8.44, 3.34], "O2": [10.8, 4.76, 4.4], "O3": [7.98, 9.29, 10.76], "O4": [1.72, 1.35, 4.71], "O5": [10.44, 8.82, 9.7], "O6": [8.08, 7.05, 5.63], "O7": [1.74, 7.91, 6.35], "O8": [5.51, 1.97, 8.51], "O9": [10.52, 5.66, -0.03], "O10": [5.07, 6.72, 0.19], "O11": [6.28, 2.93, 11.0], "O12": [9.37, 10.06, 1.0], "O13": [4.17, 10.46, 2.33], "O14": [7.7, 7.61, 0.22], "O15": [1.58, 10.62, 2.7], "O16": [9.9, 0.14, 11.17], "O17": [0.99, 3.22, 6.39], "O18": [2.23, 3.52, 2.5], "O19": [8.88, -0.44, 8.78], "O20": [7.36, 4.9, 0.74], "O21": [0.76, 5.77, 2.8], "O22": [0.25, 9.66, 0.37], "O23": [8.53, 2.53, 0.25], "O24": [11.3, 3.49, 1.81], "O25": [9.16, 2.51, 4.29], "O26": [6.37, 0.88, 1.3], "O27": [0.35, 1.1, 0.58], "O28": [8.55, 2.21, 9.59], "O29": [0.3, 5.45, 7.47], "O30": [3.61, 11.14, 4.86], "O31": [8.28, 4.85, 3.25], "O32": [1.96, 0.86, 10.49], "O33": [6.3, 7.31, 8.41], "O34": [2.4, 10.84, -0.3], "O35": [9.06, -0.07, 3.71], "O36": [6.24, 4.85, 7.01], "O37": [5.52, 9.55, 0.29], "O38": [9.56, 2.47, 6.93], "O39": [11.2, 7.95, 7.11], "O40": [9.17, 9.71, 5.78], "O41": [3.91, 3.78, 5.82], "O42": [6.52, 9.47, 6.56], "O43": [0.54, 4.77, 10.27], "O44": [11.07, 10.39, 7.67], "O45": [6.29, 0.84, 3.87], "O46": [3.74, 2.68, 10.6], "O47": [1.04, 10.4, 5.82], "O48": [3.45, 1.93, 0.84], "O49": [1.85, 7.15, 0.04], "O50": [6.03, 10.06, 9.38], "O51": [10.93, 2.6, 11.46], "O52": [3.94, 6.44, 6.24], "O53": [4.9, 3.08, 2.72], "O54": [6.54, 3.3, 4.79], "O55": [8.67, 6.76, 9.83], "O56": [5.05, 7.75, 4.2], "O57": [4.21, 10.77, 7.48], "O58": [4.13, 5.55, 2.65], "O59": [2.5, 7.72, 3.89], "O60": [6.91, 4.81, 9.49], "O61": [3.84, 7.98, 10.49], "O62": [1.45, 7.14, 9.38], "O63": [10.05, 4.32, 8.85], "O64": [6.67, 6.88, 2.59], "O65": [2.94, 1.52, 7.27], "O66": [0.37, 8.28, 2.51], "O67": [1.61, 5.4, 5.06], "O68": [11.09, 0.78, 5.24], "Te69": [2.08, 4.7, 6.76], "Te70": [0.09, 4.82, 0.13], "Te71": [6.03, 10.66, 1.96], "Te72": [0.67, 7.16, 4.13], "Te73": [8.23, 6.32, 1.64], "Te74": [3.58, 8.12, 5.48], "Te75": [1.05, 1.15, 6.46], "Te76": [11.56, 5.77, 9.03], "Te77": [0.85, 9.36, 7.4], "Te78": [3.68, 0.81, 11.28], "Te79": [3.72, 3.85, 1.44], "Te80": [10.1, 9.98, 2.67], "Te81": [9.26, 0.92, 5.47], "Te82": [10.19, 2.45, 8.7], "Te83": [7.76, 8.7, 4.92], "Te84": [10.34, 1.6, 0.57], "Te85": [5.13, 3.48, 9.51], "Te86": [4.66, 0.97, 6.77], "Te87": [5.34, 4.9, 5.34], "Te88": [9.64, 9.16, 7.8], "Te89": [7.59, 5.99, 8.17], "Te90": [9.02, 4.38, 4.88], "Te91": [9.47, 8.36, -1.06], "Te92": [6.72, 2.46, 2.99], "Te93": [8.04, -0.22, 10.44], "Te94": [0.83, -0.55, 11.47], "Te95": [0.47, 3.98, 3.51], "Te96": [8.08, 3.63, 11.23], "Te97": [1.73, 9.13, 1.4], "Te98": [5.32, 9.12, 7.94], "Te99": [5.81, 7.73, 11.31], "Te100": [2.72, 6.45, 10.64], "Te101": [3.21, 0.54, 3.6], "Hf102": [4.78, 7.26, 2.29]}}, "gap_in_hse06_ev": 3.9, "gap_in_r2scan_ev": 3.06, "levels": [{"charges": "+1/0", "above_valence_edge_in_hse06_ev": 0.91, "below_conduction_edge_in_hse06_ev": 2.98, "above_valence_edge_in_r2scan_ev": 0.58, "notes_on_hse06": ["Here a carrier lies mainly on the film's atoms beyond the defect's first neighbours at charge +1, in a trap that the film has anyway or that the defect made."]}, {"charges": "0/−1", "above_valence_edge_in_hse06_ev": 3.24, "below_conduction_edge_in_hse06_ev": 0.66, "above_valence_edge_in_r2scan_ev": 2.66, "notes_on_hse06": ["Here a carrier lies mainly on the film's atoms beyond the defect's first neighbours at charge −1, in a trap that the film has anyway or that the defect made."]}], "states_in_hse06": [{"charge": "+1", "unpaired_electrons": 1, "carriers": "some trapped elsewhere in the film", "lowest_of_the_charges_tried_at_fermi_levels": "below 0.91 eV", "formation_energy_in_r2scan_ev": -8.06, "correction_included_in_hse06_ev": 0.15, "bonds_of_the_added_Hf": "O at 1.97, O at 2.07, O at 2.10, O at 2.13, O at 2.18, O at 2.21, O at 2.70 Å", "atoms_with_most_spin": [{"atom": "Te88", "spin": 0.3, "from_the_added_atom_angstrom": 7.8, "bonds": "O at 1.83, O at 1.94, O at 1.99, O at 2.03, O at 2.10 Å"}, {"atom": "O5", "spin": 0.23, "from_the_added_atom_angstrom": 6.6, "bonds": "Te at 1.94, Te at 2.08 Å"}, {"atom": "O40", "spin": 0.2, "from_the_added_atom_angstrom": 6.2, "bonds": "Te at 1.96, Te at 2.03 Å"}], "other_minima": [{"uncorrected_energy_over_this_in_hse06_ev": 0.16, "unpaired_electrons": 1}], "unpaired_electrons_tried_in_either_method": [1], "starts": {"HSE06": 4, "r²SCAN": 14}, "largest_force_ev_per_angstrom": 0.017, "relaxed_positions_of_atoms_that_moved_over_0.15_angstrom": {"O1": [9.56, 8.61, 3.45], "O3": [7.79, 9.2, 10.98], "O4": [1.99, 1.44, 4.85], "O5": [10.12, 8.6, 9.66], "O6": [8.97, 6.87, 5.47], "O7": [1.9, 8.04, 6.14], "O8": [5.45, 1.76, 8.41], "O9": [10.34, 5.57, 0.14], "O10": [5.13, 6.38, -0.25], "O11": [6.09, 2.86, 10.86], "O12": [9.3, 10.27, 1.12], "O13": [4.11, 10.82, 1.8], "O14": [7.95, 7.49, 0.59], "O16": [9.62, 0.12, 11.21], "O17": [1.55, 3.21, 6.97], "O18": [2.36, 3.62, 2.71], "O19": [8.71, -0.71, 8.88], "O20": [7.08, 5.23, 1.42], "O22": [0.08, 9.66, 0.5], "O23": [8.3, 2.6, 0.19], "O25": [9.12, 2.62, 4.6], "O26": [6.47, 0.03, 0.38], "O27": [0.05, 1.04, 0.59], "O30": [3.93, 11.17, 4.45], "O31": [8.2, 4.83, 3.7], "O32": [1.64, 0.76, 10.48], "O33": [5.67, 6.86, 8.72], "O34": [2.13, 10.79, -0.3], "O35": [9.24, 0.03, 3.91], "O36": [6.52, 5.09, 6.55], "O37": [5.26, 8.68, 0.76], "O38": [9.8, 2.47, 7.14], "O39": [11.35, 8.07, 7.18], "O40": [9.34, 9.65, 5.94], "O41": [3.94, 4.12, 6.06], "O42": [7.02, 8.36, 7.03], "O43": [0.51, 5.06, 10.27], "O44": [11.14, 10.57, 7.91], "O45": [6.45, 0.99, 3.09], "O46": [3.53, 2.58, 10.35], "O47": [0.82, 10.42, 5.71], "O48": [2.96, 2.09, 0.68], "O49": [1.66, 7.18, 0.01], "O50": [5.85, 9.77, 9.31], "O51": [10.76, 2.62, 11.53], "O52": [4.37, 6.83, 5.83], "O53": [5.06, 2.94, 1.84], "O54": [5.97, 3.18, 4.49], "O55": [8.14, 6.65, 10.11], "O56": [4.98, 8.06, 3.37], "O57": [5.52, 10.65, 6.64], "O58": [4.35, 5.47, 2.35], "O59": [2.52, 7.54, 3.66], "O60": [6.93, 4.43, 9.11], "O61": [3.59, 7.93, 10.52], "O62": [1.31, 7.27, 9.3], "O63": [10.05, 4.36, 9.04], "O64": [7.3, 7.2, 3.05], "O65": [3.17, 0.52, 7.3], "O68": [11.3, 1.01, 5.3], "Te69": [2.14, 4.93, 6.85], "Te70": [-0.08, 4.77, 0.31], "Te71": [5.99, 10.6, 1.66], "Te73": [8.56, 6.22, 2.04], "Te74": [3.83, 8.31, 4.81], "Te75": [1.2, 1.06, 6.48], "Te76": [11.45, 5.89, 8.93], "Te77": [1.09, 9.32, 7.25], "Te78": [3.35, 0.83, 11.28], "Te79": [3.57, 4.02, 1.32], "Te80": [10.25, 10.23, 2.66], "Te81": [9.45, 1.04, 5.61], "Te82": [10.32, 2.52, 8.91], "Te83": [8.22, 8.44, 4.89], "Te84": [10.09, 1.56, 0.55], "Te85": [4.98, 3.29, 9.32], "Te86": [4.82, 0.87, 6.53], "Te87": [5.28, 5.05, 5.15], "Te88": [9.81, 9.31, 7.89], "Te89": [7.3, 6.06, 8.23], "Te90": [9.21, 4.56, 5.22], "Te91": [9.16, 8.17, -0.88], "Te92": [6.72, 2.83, 2.81], "Te93": [7.76, -0.43, 10.52], "Te94": [0.56, -0.63, 11.51], "Te96": [7.87, 3.54, 11.0], "Te98": [5.4, 8.93, 7.72], "Te99": [5.4, 7.67, 11.09], "Te100": [2.37, 6.35, 10.59], "Te101": [3.29, 0.67, 3.38], "Hf102": [5.63, 6.86, 1.81]}}, {"charge": "0", "unpaired_electrons": 0, "lowest_of_the_charges_tried_at_fermi_levels": "above 0.91 eV and below 3.24 eV", "formation_energy_in_r2scan_ev": -7.48, "bonds_of_the_added_Hf": "O at 1.94, O at 1.94, O at 1.98, O at 2.11, O at 2.20 Å", "other_minima": [{"uncorrected_energy_over_this_in_hse06_ev": 0.07, "unpaired_electrons": 0}], "unpaired_electrons_tried_in_either_method": [0], "starts": {"HSE06": 3, "r²SCAN": 13}, "largest_force_ev_per_angstrom": 0.033, "relaxed_positions_of_atoms_that_moved_over_0.15_angstrom": {"O1": [9.12, 8.56, 3.13], "O4": [1.87, 1.46, 4.85], "O6": [8.69, 6.78, 5.26], "O7": [1.86, 7.99, 6.28], "O10": [5.06, 6.53, -0.08], "O12": [9.45, 10.34, 0.99], "O13": [4.06, 10.72, 2.09], "O14": [7.82, 7.51, 0.23], "O15": [1.56, 10.79, 2.68], "O17": [1.4, 3.18, 6.88], "O19": [8.86, -0.6, 8.77], "O20": [7.49, 4.83, 0.73], "O26": [6.36, 0.35, 0.72], "O30": [3.75, 11.21, 4.65], "O31": [8.23, 4.73, 3.32], "O32": [2.0, 0.71, 10.58], "O33": [5.81, 7.06, 8.81], "O34": [2.33, 10.69, -0.16], "O36": [6.23, 5.1, 6.77], "O37": [5.21, 8.89, 0.81], "O38": [9.7, 2.51, 6.97], "O39": [11.35, 7.9, 7.2], "O40": [9.3, 9.55, 5.65], "O41": [3.85, 3.99, 5.86], "O42": [6.91, 8.48, 6.89], "O43": [0.56, 4.91, 10.35], "O45": [6.2, 1.02, 3.48], "O46": [3.81, 2.54, 10.54], "O50": [5.99, 9.92, 9.33], "O52": [4.17, 6.72, 5.93], "O53": [5.0, 3.32, 2.47], "O54": [6.38, 3.32, 4.75], "O55": [8.47, 6.85, 9.81], "O56": [4.88, 8.22, 3.69], "O57": [5.39, 10.78, 6.76], "O58": [3.87, 5.63, 2.39], "O60": [6.98, 4.61, 9.24], "O64": [6.81, 6.74, 2.54], "O65": [3.1, 0.84, 7.4], "O66": [0.3, 8.4, 2.64], "Te69": [2.11, 4.87, 6.83], "Te73": [8.37, 6.25, 1.61], "Te74": [3.63, 8.35, 5.17], "Te75": [1.17, 1.07, 6.52], "Te79": [3.56, 3.99, 1.41], "Te80": [10.12, 10.15, 2.67], "Te83": [8.04, 8.45, 4.82], "Te86": [4.77, 1.01, 6.58], "Te87": [5.22, 5.06, 5.21], "Te89": [7.33, 6.13, 8.2], "Te90": [9.02, 4.53, 4.98], "Te92": [6.77, 2.77, 2.99], "Te98": [5.41, 9.03, 7.83], "Te99": [5.59, 7.74, 11.25], "Te101": [3.23, 0.7, 3.5], "Hf102": [4.99, 7.18, 2.02]}}, {"charge": "−1", "unpaired_electrons": 1, "carriers": "some trapped elsewhere in the film", "lowest_of_the_charges_tried_at_fermi_levels": "above 3.24 eV", "formation_energy_in_r2scan_ev": -4.83, "correction_included_in_hse06_ev": -0.04, "bonds_of_the_added_Hf": "O at 1.94, O at 1.94, O at 1.99, O at 2.08, O at 2.22 Å", "atoms_with_most_spin": [{"atom": "Te74", "spin": 0.37, "from_the_added_atom_angstrom": 3.6, "bonds": "O at 1.94, O at 1.96, O at 2.06, O at 2.19, Te at 3.15 Å"}, {"atom": "Te98", "spin": 0.17, "from_the_added_atom_angstrom": 6.1, "bonds": "O at 1.85, O at 1.89, O at 1.98, Te at 3.15 Å"}, {"atom": "O59", "spin": 0.11, "from_the_added_atom_angstrom": 3.1, "bonds": "Te at 1.87, Te at 2.06 Å"}], "unpaired_electrons_tried_in_either_method": [1], "starts": {"HSE06": 3, "r²SCAN": 12}, "largest_force_ev_per_angstrom": 0.033, "relaxed_positions_of_atoms_that_moved_over_0.15_angstrom": {"O1": [9.1, 8.51, 3.18], "O4": [1.84, 1.48, 4.87], "O6": [8.57, 6.77, 5.31], "O7": [1.88, 8.03, 6.29], "O10": [5.06, 6.58, -0.1], "O13": [4.03, 10.73, 2.14], "O17": [1.41, 3.2, 6.91], "O26": [6.29, 0.3, 0.69], "O30": [3.78, 11.34, 4.66], "O31": [8.37, 4.7, 3.2], "O33": [5.72, 6.89, 9.12], "O36": [6.05, 5.15, 6.89], "O37": [5.17, 8.9, 0.86], "O39": [11.35, 7.9, 7.21], "O40": [9.25, 9.55, 5.68], "O41": [3.81, 4.04, 5.81], "O42": [6.8, 8.48, 7.01], "O43": [0.55, 4.9, 10.36], "O45": [6.23, 1.02, 3.47], "O52": [4.08, 6.76, 5.87], "O53": [4.91, 3.26, 2.57], "O55": [8.51, 6.8, 9.84], "O56": [4.96, 8.24, 3.72], "O57": [5.47, 10.97, 6.71], "O58": [3.91, 5.62, 2.39], "O59": [2.48, 7.59, 3.74], "O60": [7.06, 4.51, 9.2], "O61": [3.7, 8.04, 10.55], "O62": [1.35, 7.23, 9.45], "O64": [6.82, 6.71, 2.53], "O65": [3.11, 0.89, 7.41], "O66": [0.31, 8.38, 2.62], "Te69": [2.1, 4.9, 6.84], "Te71": [5.91, 10.7, 1.86], "Te73": [8.38, 6.26, 1.58], "Te74": [3.67, 8.53, 5.13], "Te79": [3.56, 3.98, 1.42], "Te83": [7.99, 8.44, 4.85], "Te86": [4.75, 1.18, 6.57], "Te87": [5.15, 5.23, 5.27], "Te89": [7.24, 6.16, 8.31], "Te91": [9.33, 8.35, -1.01], "Te92": [6.73, 2.77, 2.96], "Te98": [5.3, 9.28, 7.73], "Te99": [5.53, 7.8, 11.2], "Te101": [3.19, 0.72, 3.49], "Hf102": [5.0, 7.19, 2.03]}}]}